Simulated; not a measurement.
{"formula": "Pt12Zn3Ge", "space_group": "P4/mmm", "property": "optical response and colour of a metal", "method": {"name": "r²SCAN", "program": "dft", "known_error": "In our tests on 21 metals, its reflectance near 633 nm missed the measured one by 4 percentage points in the median, but by 19 to 28 in copper, TiN and AuAl₂, and in an earlier test by 38 in VN."}, "notes": ["The spectrum is that of independent particles, without local fields or spin–orbit coupling. The free electrons' damping isn't calculated, but taken as 0.1 eV. The transitions between bands are smeared by 0.1 eV, and their lifetimes, which would smooth peaks and dips, are left out.", "A reflectance is a flat surface's at normal incidence, and the colour is that of its mirror reflection in daylight. They and ε are means over polarisations. The film is free-standing and has that mean ε, and the sunlight is AM1.5G. The sphere is far smaller than the wavelength, and a value for a range is a mean over photon energy. The dip is the lowest clear local minimum from 390 to 750 nm, and its place is only rough.", "The lowest plasmon is taken as the first energy at which ε₁ rises through zero with an ε₂ under 2, or under 5 if that zero is sharp."], "values": {"unscreened_plasma_energy_of_free_electrons_eV": 4.54, "least_unscreened_plasma_energy_over_polarisations_eV": 3.8, "polarisation_of_plasmon_and_onset": "across c", "lowest_plasmon_eV": null, "interband_onset_eV": null, "reflectance_percent": {"450 nm": 60, "550 nm": 66, "633 nm": 66, "650 nm": 64}, "permittivity_at_633_nm": {"ε1": -1.1, "ε2": 44}, "dip_in_reflectance": {"wavelength_nm": 750, "reflectance_percent": 57}, "interband_ε2": {"0.5 eV": 50, "0.75 eV": 41, "1 eV": 36, "1.25 eV": 32, "1.5 eV": 29, "2 eV": 43, "3 eV": 17, "5 eV": 5.5}, "plasmonic_quality_−ε1/ε2_at_633_nm": 0.03, "colour_CIELAB": {"L*": 85, "a*": -1, "b*": 5, "C*": 5}, "sunlight_absorbed_by_an_opaque_piece_percent": 36, "daylight_through_a_10_nm_film_percent": 13, "width_of_hyperbolic_range_eV": 0.0, "absorption_of_a_small_sphere_in_water_um2_per_um3": {"400 to 700 nm": 11, "700 to 1350 nm": 4.2}, "mean_interband_ε2_from_800_to_2500_nm": 37}, "structure": {"cell": {"a": 3.895, "c": 15.684}, "sites": [["Pt", "1a", 0, 0, 0], ["Pt", "1b", 0, 0, 0.5], ["Pt", "2g", 0, 0, 0.2493], ["Pt", "4i", 0, 0.5, 0.1244], ["Pt", "4i", 0, 0.5, 0.3732], ["Zn", "1c", 0.5, 0.5, 0], ["Zn", "2h", 0.5, 0.5, 0.2475], ["Ge", "1d", 0.5, 0.5, 0.5]], "relaxed_in": "r²SCAN", "starting_structure": "a calculated one from the Alexandria database"}, "ground_state": {"method": "r²SCAN", "program": "dft", "energy_above_hull_meV_per_atom": 21, "magnetic_order": "none"}, "notes_on_the_results": {"notes": ["The free electrons' plasma energy is 4.54 eV (4.9 across c and 3.8 along c). The plasmon is given for light polarised across c, where the crystal conducts best. That polarisation's ε₁ first rises through zero at 1.30 eV, but with an ε₂ of 32 that is too damped to count as a plasmon. That polarisation has no plasmon up to 24 eV.", "Up to 8 eV, the mean ε₂ of the transitions between bands has a local peak of 44 at 2.0 eV. For light polarised across c, the ε₂ of the transitions between bands is already over 1 at 0.3 eV, the lowest energy that is looked at, so no onset is given.", "At 633 nm, by axis, ε is 0.52 + 42i across c and −4.5 + 49i along c. Depending on the polarisation, it reflects 65% across c and 68% along c, a contrast of 4 points by the unrounded values.", "Between 0.5 and 5 eV, a small sphere of it in water absorbs with its most prominent peak at 4.88 eV, where its cross-section for each volume is 88 μm² per μm³ and ε is −2.1 + 5.5i. The sphere's plasmon needs ε₁ near −3.5 and a small ε₂.", "From 7.16 eV to 7.52 eV, ε₁ is negative for one polarisation and positive for another. But to count as hyperbolic it has to be larger in size than ε₂ in both, and no such range is 0.05 eV wide. Within that stretch it comes nearest at 7.42 eV, where ε is 0.10 + 5.7i across c and −0.11 + 5.6i along c."]}, "run_times": {"this_property": ["r²SCAN single point with independent-particle optics (16 atoms, 256 k-points, 128-point k-mesh for the optics, 269 bands, k·p interpolation between the k-points): 3.4 min on 4 vCPUs (AMD EPYC)."]}}